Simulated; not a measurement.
{"formula": "RhS2Br12", "space_group": "R-3m", "property": "phonon spectrum", "method": {"name": "harmonic phonons by finite displacements in r²SCAN+rVV10", "program": "Our DFT code for the forces and phonopy 4.13 for the interpolation, with our own scripts for the force constants and sums", "known_error": "In our tests of r²SCAN, 11 of 136 crystals with a measured structure had an imaginary mode, and in 7 crystals whose lowest mode was at 20i to 73i cm⁻¹, VASP's lay within 9 cm⁻¹ of it."}, "notes": ["The force constants are from frozen waves at 4 distinct wavevectors, on a superlattice that is at least 16 Å across. The softest waves were calculated again with more k-points.", "The electrons are smeared by 0.15 eV, which weakens any anomaly that comes from the Fermi surface.", "The zone's boundary is listed only where a wave doubles the cell.", "In a metal an imaginary mode can depend on the functional: in our test on a compound without moments, one of about 70i cm⁻¹ in r²SCAN was a real 75 in PBEsol.", "The k-points can move a metal's low modes far: in our tests a denser mesh raised one by half in one metal, and made a large imaginary one real in another.", "The dispersion's lines are in the reciprocal axes of the conventional cell, and run from Γ up to the wave that doubles the primitive cell. A point with * is interpolated, which is least sure for the lowest branches, and can make a real mode imaginary.", "A negative frequency is an imaginary one.", "Wavevectors q are in the reciprocal axes of the conventional cell."], "caution": "Some of these results are doubtful; see the notes after them.", "values": {"has_imaginary_modes": true, "most_imaginary_frequency_cm-1": -16, "most_imaginary_at": "q = (0, 0, 3/2)", "highest_frequency_cm-1": 315, "optical_frequencies_at_gamma_cm-1": [13, 26, 26, 43, 49, 50, 50, 52, 52, 52, 65, 65, 65, 69, 78, 78, 105, 105, 107, 107, 114, 114, 116, 116, 120, 120, 134, 141, 145, 159, 165, 165, 198, 236, 236, 240, 301, 305, 309, 309, 310, 310], "frequencies_at_zone_boundary_cm-1": {"q = (0, 0, 3/2)": [-16, 18, 18, 47, 50, 50, 50, 54, 56, 56, 56, 60, 65, 65, 66, 72, 72, 72, 72, 110, 110, 115, 115, 118, 118, 123, 123, 131, 131, 138, 154, 157, 158, 168, 168, 195, 234, 234, 244, 300, 304, 310, 310, 311, 311], "q = (0, 1/2, 1)": [-6, 18, 20, 32, 40, 45, 48, 48, 50, 51, 55, 58, 64, 65, 67, 72, 73, 76, 77, 105, 109, 112, 114, 115, 116, 117, 123, 123, 132, 133, 151, 152, 153, 168, 169, 195, 235, 236, 245, 298, 301, 310, 310, 313, 315], "q = (1/2, 0, 1/2)": [5, 10, 13, 25, 32, 36, 45, 48, 49, 50, 52, 52, 62, 64, 66, 70, 72, 76, 79, 104, 106, 107, 114, 114, 115, 117, 120, 121, 131, 131, 147, 147, 154, 165, 170, 196, 234, 237, 244, 298, 302, 308, 309, 314, 315]}, "dispersion_cm-1": {"(ζ, 0, 0)": {"ζ = 0": [0, 0, 0, 13, 26, 26, 43, 49, 49, 49, 52, 52, 52, 65, 65, 65, 69, 78, 78, 105, 105, 107, 107, 114, 114, 116, 116, 120, 120, 134, 141, 145, 159, 165, 165, 198, 236, 236, 240, 301, 305, 309, 309, 310, 310], "ζ = 3/4*": [-9, 18, 23, 38, 43, 46, 47, 48, 50, 52, 54, 58, 61, 65, 68, 69, 72, 74, 77, 107, 109, 112, 114, 116, 116, 119, 122, 125, 131, 134, 150, 151, 156, 166, 169, 195, 234, 236, 244, 298, 304, 309, 311, 311, 314], "ζ = 1*": [-12, 19, 19, 43, 47, 48, 48, 51, 53, 53, 54, 61, 61, 64, 66, 69, 69, 75, 75, 108, 108, 114, 114, 117, 117, 121, 121, 128, 128, 137, 151, 153, 159, 167, 167, 196, 234, 234, 244, 300, 305, 309, 309, 312, 312], "ζ = 3/2": [-6, 18, 20, 32, 40, 45, 48, 48, 50, 51, 55, 58, 64, 65, 67, 72, 73, 76, 77, 105, 109, 112, 114, 115, 116, 117, 123, 123, 132, 133, 151, 152, 153, 168, 169, 195, 235, 236, 245, 298, 301, 310, 310, 313, 315]}, "(ζ, ζ, 0)": {"ζ = 0": [0, 0, 0, 13, 26, 26, 43, 49, 49, 49, 52, 52, 52, 65, 65, 65, 69, 78, 78, 105, 105, 107, 107, 114, 114, 116, 116, 120, 120, 134, 141, 145, 159, 165, 165, 198, 236, 236, 240, 301, 305, 309, 309, 310, 310], "ζ = 1/3*": [6, 14, 23, 32, 33, 43, 48, 49, 51, 51, 51, 53, 60, 64, 66, 72, 72, 77, 77, 105, 106, 112, 113, 114, 116, 118, 121, 124, 130, 132, 148, 150, 152, 168, 169, 195, 235, 236, 245, 297, 301, 309, 312, 312, 315], "ζ = 1/2": [-6, 18, 20, 32, 40, 45, 48, 48, 50, 51, 55, 58, 64, 65, 67, 72, 73, 76, 77, 105, 109, 112, 114, 115, 116, 117, 123, 123, 132, 133, 151, 152, 153, 168, 169, 195, 235, 236, 245, 298, 301, 310, 310, 313, 315]}, "(0, 0, ζ)": {"ζ = 0": [0, 0, 0, 13, 26, 26, 43, 49, 49, 49, 52, 52, 52, 65, 65, 65, 69, 78, 78, 105, 105, 107, 107, 114, 114, 116, 116, 120, 120, 134, 141, 145, 159, 165, 165, 198, 236, 236, 240, 301, 305, 309, 309, 310, 310], "ζ = 3/4*": [-7, 18, 18, 34, 43, 43, 47, 50, 50, 51, 52, 58, 58, 66, 67, 68, 68, 76, 76, 107, 107, 112, 112, 116, 116, 119, 119, 125, 125, 136, 147, 150, 159, 166, 166, 196, 235, 235, 243, 300, 305, 309, 309, 312, 312], "ζ = 3/2": [-16, 18, 18, 47, 50, 50, 50, 54, 56, 56, 56, 60, 65, 65, 66, 72, 72, 72, 72, 110, 110, 115, 115, 118, 118, 123, 123, 131, 131, 138, 154, 157, 158, 168, 168, 195, 234, 234, 244, 300, 304, 310, 310, 311, 311]}}, "density_of_states": {"bin_width_cm-1": 20, "percent_of_modes": [4, 5, 17, 15, 0, 16, 8, 7, 4, 2, 0, 4, 2, 0, 2, 11], "percent_imaginary": 0.8}, "mean_frequency_cm-1": null, "zero_point_energy_meV_per_atom": null, "vibrational_entropy_J_per_K_mol_atoms": null, "isochoric_heat_capacity_J_per_K_mol_atoms": null}, "structure": {"cell": {"a": 11.194, "c": 14.29}, "sites": [["Rh", "3a", 0, 0, 0], ["S", "6c", 0, 0, 0.2723], ["Br", "18h", 0.1018, 0.8982, 0.104], ["Br", "18h", 0.1052, 0.8948, 0.6591]], "relaxed_in": "r²SCAN+rVV10", "starting_structure": "a calculated one, made by putting other elements into a structure from the Materials Project or the Crystallography Open Database and relaxing it with the learned potential PET-OMat"}, "ground_state": {"method": "r²SCAN+rVV10", "program": "our DFT code", "energy_above_hull_meV_per_atom": 67, "magnetic_order": "none"}, "notes_on_the_results": {"notes": ["There are imaginary modes at 2 of the 4 wavevectors that were calculated. The lowest calculated mode is 16i cm⁻¹ at q = (0, 0, 3/2). It has 100% of its kinetic energy on Br, and moves the atoms mostly perpendicular to c. Br moves furthest. So the crystal, as calculated, would probably distort at 0 K, unless zero-point motion prevents it. Heat can make such a structure stable, which harmonic phonons can't show.", "The sums over the modes don't count as values, since they need every mode to be real. With every imaginary mode, which is 0.8% of all, taken as a real one of the same size, the sums over the zone give a mean frequency of 128 cm⁻¹, a zero-point energy of 23.9 meV per atom, and at 298 K an entropy of 44.8 and a heat capacity of 23.8 J/(K·mol of atoms). The lowest gap in the spectrum runs from 79 to 104 cm⁻¹.", "It's calculated as a metal, without LO–TO splitting, so if the real crystal has a gap, the top of each band of modes may be too low.", "The remaining notes are on the crystal's structure and ground state.", "The ground state's Fermi level lies about 0.3 eV below a gap of about 1.5 eV, with 1 hole between them for every 15 atoms.", "In our runs, under 1% of the halogen-rich crystals that began from a measured structure were metals without moments. So the real crystal may distort, split its valences or take moments, and have a gap, though HSE06 seldom opened one in such a metal's own structure."]}, "run_times": {"this_property": ["Our DFT code, r²SCAN+rVV10 single point, 82 runs: from 12 s (15 atoms, 128 k-points) to 5.3 min (30 atoms, 216 k-points) on 16 vCPUs, summing to 2.9 h.", "phonopy, phonon spectrum and thermal properties from given force constants (15 atoms): 2 s on 4 vCPUs (AMD EPYC).", "phonopy, phonon density of states from given force constants (15 atoms): 2 s on 4 vCPUs (AMD EPYC).", "phonopy, phonon dispersion from given force constants (15 atoms): 2 s on 4 vCPUs (AMD EPYC).", "Together these used 46 vCPU-hours."]}}